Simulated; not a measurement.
{"formula": "La2(SeO3)3", "space_group": "Pnma", "property": "point defect", "of": {"defect": "C on O's site", "site": ["O", "8d", 0.0572, 0.6557, 0.7618]}, "method": {"name": "r²SCAN supercell at one k-point, searched from several starting structures in PBEsol, relaxed in VASP, given its energies by single points in our DFT code, corrected for its size, and set against HSE06's band edges", "program": "VASP 6.6.1 for the supercells' structures, with our DFT code for their energies, our DFT code for the band edges and the permittivity, and pydefect 0.10.1 for the correction", "known_error": "Twenty-four acceptors' levels were 0.26 eV from measured ones on average, and mostly too deep; formation energies were 0.5 eV off for Schottky and Frenkel pairs, nearly all in halides, and a like calculation of neutral oxygen vacancies was 0.8 eV off. All those tests but the oxygen vacancies' had VASP's energies for the supercells, and not our DFT code's. The cells weren't relaxed again in our DFT code, which would usually change the energies only slightly. A capture's relaxation and emission peak are more sensitive to that."}, "notes": ["The remaining notes are on the crystal's structure and ground state.", "The gap in r²SCAN is typically 20 to 30% too narrow, by our tests."], "caution": "Some of these results are doubtful; see the notes after them.", "structure": {"cell": {"a": 8.476, "b": 14.327, "c": 7.1}, "sites": [["La", "8d", 0.1987, 0.0639, 0.1813], ["Se", "4c", 0.4572, 0.25, 0.408], ["Se", "8d", 0.0478, 0.1245, 0.68], ["O", "4c", 0.1565, 0.25, 0.0682], ["O", "8d", 0.0572, 0.6557, 0.7618], ["O", "8d", 0.0745, 0.0403, 0.8508], ["O", "8d", 0.1149, 0.575, 0.413], ["O", "8d", 0.2004, 0.0974, 0.534]], "relaxed_in": "r²SCAN", "starting_structure": "a measured one from the Crystallography Open Database"}, "values": {"host_band_gap_eV": 5.05, "stable_charges": [4, 2, 1, 0], "further_charges_may_be_stable": true, "transition_levels": [{"charges": "+4/+2", "above_valence_band_eV": 1.3, "below_conduction_band_eV": 3.75}, {"charges": "+2/+1", "above_valence_band_eV": 1.52, "below_conduction_band_eV": 3.53}, {"charges": "+1/0", "above_valence_band_eV": 2.21, "below_conduction_band_eV": 2.84}], "formation_energy_with_fermi_level_at_valence_band_top_eV": {"+4": -2.86, "+3": -1.23, "+2": -0.25, "+1": null, "0": 3.49}, "formation_energy_with_fermi_level_in_mid_gap_eV": 3.49, "growth_for_these_energies": {"favours_the_defect": "most", "chemical_potentials_from_elements_at_0_K_eV": {"C": -1.91, "O": -1.53}, "in_equilibrium_with": ["elemental Se", "solid La₂(CO₃)₃ from our own calculations", "solid La₂O₂(CO₃) from the Materials Project"]}, "unpaired_electrons": {"+4": 0, "+2": 0, "+1": null, "0": 0}}, "ground_state": {"method": "r²SCAN", "program": "our DFT code", "energy_above_hull_meV_per_atom": 0, "magnetic_order": "none"}, "notes_on_the_results": {"notes": ["Charges from +4 to −2 were calculated, in a supercell of 112 atoms whose images lie 11.1 Å apart. There, at one mean-value k-point, away from Γ, VASP relaxed 25 defect structures with PBEsol, and then, with r²SCAN, the best at each charge that the defect held. A relaxation stops, often at its first step in the second functional, once it is predicted to gain under 4 meV more in the first or 8 meV in the second, and that gain is counted. One that runs out of steps may have up to 50 meV left. The size correction (after Kumagai and Oba) uses a static permittivity of 11.0 to 12.3 by axis. Of three sites it is on the one that is lowest at a charge of −2, by 1.21 and 1.23 eV in PBEsol. Its other charges were started only there, and on another site its levels may differ. Of the five sites that O has, only three were calculated.", "Aligned by the mean electrostatic potential, HSE06's valence-band top lies 0.59 eV below r²SCAN's, and its conduction-band bottom 0.42 eV above r²SCAN's, whose gap is 4.04 eV with the supercell's settings. Unless it is said below, a deep level stays put while those edges move, so its depth changes by that edge's shift.", "The formation energies and levels are from single points in our DFT code with r²SCAN, at the same k-point, on the structures that VASP relaxed: the perfect cell's and the defect's at charges of +4, +3, +2, +1, 0, −1 and −2. The elements' energies are our DFT code's too, as the chemical potentials are. The structures, the spins, the orbitals that decide which states count and the relaxation that follows a capture are VASP's. So are r²SCAN's own gap and band edges above, and the energy by which the perfect crystal traps a carrier, which therefore compares only roughly with the energies here.", "The level (+4/+2) takes more than one electron at once (negative U), and there the charge +3 lies 0.33 eV higher.", "At a charge of −2, it has 2 O at 1.26 Å, where O had 1 Se at 1.71 Å and 2 La at 2.52 to 2.57 Å (of which 2 La are now 2.94 to 3.66 Å away and 1 Se is now 1.92 Å away), and lies 0.8 Å off the site, and one O atom has moved 2.5 Å towards the defect's site. At a charge of 0, it has 2 O at 1.27 Å, where O had 1 Se at 1.71 Å and 2 La at 2.52 to 2.57 Å (of which 2 La are now 2.92 to 3.44 Å away and 1 Se is now 1.91 Å away), and lies 0.9 Å off the site, and one O atom has moved 2.6 Å towards the defect's site. At a charge of +1, with one unpaired electron and 75% of the atoms' spin on one Se and one O, it has 2 O at 1.26 to 1.29 Å, where O had 1 Se at 1.71 Å and 2 La at 2.52 to 2.57 Å (of which 2 La are now 2.92 to 3.45 Å away and 1 Se is now 1.91 Å away), and lies 0.9 Å off the site, and one O atom has moved 2.5 Å towards the defect's site. At a charge of +2, it has 2 O at 1.26 to 1.28 Å, where O had 1 Se at 1.71 Å and 2 La at 2.52 to 2.57 Å (of which 2 La are now 2.91 to 3.42 Å away and 1 Se is now 1.92 Å away), and lies 0.8 Å off the site, and one O atom has moved 2.4 Å towards the defect's site. At a charge of +4, it has 2 O at 1.24 to 1.27 Å, where O had 1 Se at 1.71 Å and 2 La at 2.52 to 2.57 Å (of which 2 La are now 2.84 to 3.58 Å away and 1 Se is now 2.00 Å away), and lies 1.1 Å off the site, and 2 O atoms have moved 1.8 to 2.0 Å off their sites.", "Much of the conduction-band bottom lies on La, whose 4f levels r²SCAN misplaces, so the defect's levels are less sure than usual.", "At a charge of −2, but for the move of the conduction-band bottom to HSE06's, electrons are bound hardly more deeply than in the perfect crystal, if at all, and may lie on the host. So that charge isn't counted. Whether a charge more negative than 0 is stable isn't known, since that turns on an energy that this method can't give.", "These numbers aren't settled, and are only for information. With the Fermi level at the valence-band top, the formation energy came out at 7.40 eV at a charge of −1 and 10.54 eV at −2. Counted from the valence-band top, the runs put the level (0/−2) at 3.53 eV.", "O₂ is taken as no richer than at 1000 K and 1 bar, and all else is at 0 K. With the Fermi level near enough to the valence-band top its energy is below zero, so it would form until it had pushed the Fermi level back.", "The size correction reaches 1.6 eV, so the energy at a charge of +4 is less sure. No charge more positive than +4 was calculated, though it may reach one, so a level may be missing, and the formation energy too high. Only the nearest neighbours are listed, so longer bonds may be left out. HSE06 often makes so wide a gap too narrow, by a few tenths of an eV or, in the widest, by over 2 eV, so levels may lie further from one edge or both than is given, and one just inside the true gap may be missed. The edges' error also passes into the formation energies of charged states, and of those with a shallow or localised carrier.", "With two or more holes, this defect may have a lower structure than the search found, since the atoms around it can then bond or move in more ways than were tried. So the values that this is likeliest to change aren't given, and the others are for the structures that were found.", "The remaining notes are on the crystal's structure and ground state.", "Learned potentials relaxed some other structures of this formula and put them higher, and DFT didn't calculate them, so one may still be lower."]}, "run_times": {"this_property": ["Our DFT code, r²SCAN single point (56 atoms, 12 k-points): 23 s on 4 vCPUs (AMD EPYC).", "Our DFT code, HSE06 single point with band energies (56 atoms, 8 k-points, bands at 1 k-point): 6.2 min on 32 vCPUs (AMD EPYC).", "Our DFT code, r²SCAN single point with band energies (56 atoms, 24 k-points, bands at 4 k-points): 18 s on 16 vCPUs (AMD EPYC).", "Our DFT code, r²SCAN DFPT Γ-point phonons, permittivity and Born charges with their ground state (56 atoms, 12 k-points, further k-points of its own for the field's response): 3.9 min on 16 vCPUs (AMD EPYC).", "pydefect, finite-size charge corrections, 31 runs: 2 to 3 s each on 4 vCPUs, summing to 64 s.", "Our DFT code, r²SCAN single point, 8 runs (112 atoms, 1 k-point): from 42 s (charged cell) to 3.3 min (spin-polarised, charged cell) on 4 vCPUs (Intel Xeon), summing to 14 min.", "Its runs, timed or not, include those on the perfect crystal, and any on an element, but not those behind its hull of competing phases."]}}